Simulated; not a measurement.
{"film": "amorphous In–Ga–Zn oxide (In:Ga:Zn = 4:1:1)", "defect": "one added H", "method": "Plane-wave PAW DFT in VASP 6.6.1, with the potentials In_d, Ga_d_GW, Zn, O and H, at 450 eV, in a periodic amorphous cell of about 72 metal atoms, made self-consistent at the one k-point (¼, ¼, ¼). Each run begins with a rough one in PBEsol, which in a charged cell gives a BRMIX warning, as it starts from neutral atoms. Every run is a single point at a structure that r²SCAN relaxed in our DFT code, in a cell that a learned potential had quenched. A defect's structure is a minimum from a search about one site. It needn't be the lowest there, nor its charge the stable one. The cell has one defect for about 100 O, and a uniform background cancels any charge. Its O are matched to the perfect film's by the least movement, which also names any vacant site, and a distance from the defect is from the nearest of that site and its H. r²SCAN and LAK are meta-GGAs, and HSE06 is a screened hybrid. A quadrupole coupling, as NMR sees it, is C_Q = eQV_zz/h, where V_zz is the largest principal value in size of the electric field gradient at the nucleus, with the atoms at rest and no spin. η is that tensor's asymmetry, from 0 to 1, and near 1 the sign of C_Q means little. Q is 2.85783 for ²H, −25.58 for ¹⁷O, 772 for ¹¹⁵In, 107 for ⁷¹Ga and 122 for ⁶⁷Zn, in mb (Pyykkö, Mol. Phys. 116, 1328, 2018), the last good to 8%. The cores are frozen, so their polarisation is left out. The atoms described are any H, any hydroxyl's O, the nearest metal to any H on metal and, where electrons are trapped, the nearby metal or pair of metals whose spheres gain most s electrons in r²SCAN. Beside an H, those must also match the metals that hold the electrons in our DFT code. If that leaves no O or no metal, the most changed one is added, which is that within 4 Å whose 1s level the defect moves most, up or down. In, Ga and Zn count as bonded to O within 2.65, 2.35 and 2.5 Å, and to H within 2.45, 2.2 and 2.25, and H to O within 1.3.", "film's_making": "The film is modelled by 7 cubic, periodic and stoichiometric cells of 174 atoms, with no surface and no hydrogen of their own. A learned potential cooled each from a melt, at 10 K/ps from 1,900 to 700 K, at no pressure. 1 more of this film's cells was dropped for beginning to crystallise. r²SCAN relaxed the cells to zero pressure, though a cube keeps a shear stress of about 1 GPa, and aged them: it put a vacancy (neutral, and +2) or a proton at each O, or a hydride beside each metal atom, relaxed, undid that and relaxed again, and kept any form that was over 0.04 eV lower with no O–O or metal–metal bond. A wider search can still find lower ones. A sputtered or ALD film isn't made so, and its structure may differ.", "known_errors": "Against PySCF's r²SCAN with all electrons in 11 small molecules, the gradients at In, Ga and Zn were on average 10 to 12% too small with the usual potentials, and 2 to 4% with semicore ones, which free the next s and p shells. With either they were about 4% too small at O, and 3% too large at H. In four cells of amorphous InGaZnO₄, semicore potentials raised In's by 10%, Ga's by 9% and Zn's by 4%. No value here is corrected for that. In five defects' cells with the usual potentials, a cutoff of 600 eV or four k-points moved an element's in r²SCAN by under 1% on average. No larger cell was tried, and no second code has repeated a film.", "lab_check": "Against seven measured couplings of Zn, Ga and O in crystalline oxides and hydroxides, r²SCAN's median miss was 20%, which misses our bar of 15%, LAK's 20% and HSE06's 18%. r²SCAN's were 20 to 26% too small at three Ga, 43% at the one Zn, and up to 17% too large at three O. With semicore potentials, which we tried afterwards, its median miss was 18%. We found none at In or H, or in a film.", "series": "Quadrupole couplings: added H atoms in amorphous In–Ga–Zn oxide (In:Ga:Zn = 4:1:1)", "cell": {"name": "cell 1, site 126", "atoms_with_no_defect": "In48 Ga12 Zn12 O102", "side_Å": 13.16, "film's_density_g/cm³": 6.37}, "charge": "−1", "hydrogen_is": "H on metal", "atoms_within_4_Å_of_the_defect_or_described_below,_by_their_numbers_in_this_cell,_xyz_in_Å": "H 174: 0.00 0.00 0.00; Zn 65: 0.52 -1.47 -0.55; Ga 57: 1.23 1.13 0.51; Zn 61: -2.15 0.09 -0.92; O 80: -0.23 2.08 1.18; O 148: -2.35 -0.35 0.98; O 91: -1.13 -1.60 -1.70; O 74: 2.12 -0.22 1.50; O 152: 1.88 1.33 -1.25; Zn 69: -1.28 0.86 2.22; O 125: -1.44 1.73 -1.71; O 126: -0.27 -2.78 0.68; O 79: 2.29 -1.49 -1.24; Ga 59: -1.85 -2.08 1.35; In 28: 0.37 1.89 -2.74; O 162: -0.03 0.20 3.62; Ga 52: 2.93 -0.02 -2.18; O 136: 2.29 2.68 1.04; O 111: 0.75 0.03 -3.69; Ga 48: 1.78 -0.14 3.33; In 24: 3.48 -1.65 0.53; Zn 70: -1.66 -3.36 -1.05", "about_this_form": ["This form came from a search for H on metal, which usually isn't the lowest at this charge: in r²SCAN a hydroxyl beside a metal–metal bond is often lower."], "nuclei": [{"nucleus": "²H of atom 174", "is": "an H on metal", "neighbours_(and_how_many_O_each_metal_has)": "Zn at 1.65 Å (3 O), Ga at 1.74 Å (4 O); nearest O at 2.40 and 2.57 Å", "C_Q_MHz": {"r²SCAN": 0.055, "LAK": 0.057, "HSE06": 0.057}, "η": {"r²SCAN": 0.66, "LAK": 0.66, "HSE06": 0.66}}, {"nucleus": "¹⁷O of atom 74", "is": "the most changed O within 4 Å", "neighbours_(and_how_many_O_each_metal_has)": "Ga at 1.86 Å (4 O), Ga at 1.90 Å (4 O), In at 2.19 Å (5 O)", "from_the_defect_Å": 2.61, "in_the_perfect_film": "Ga at 1.88 Å (4 O), Ga at 1.89 Å (4 O), In at 2.30 Å (5 O)", "moved_from_there_Å": 0.39, "in_the_perfect_film_in_r²SCAN": {"C_Q_MHz": 3.99, "η": 0.38}, "C_Q_MHz": {"r²SCAN": 5.81, "LAK": 5.47, "HSE06": 6.01}, "η": {"r²SCAN": 0.15, "LAK": 0.17, "HSE06": 0.14}}, {"nucleus": "⁶⁷Zn of atom 65", "is": "the nearest metal to an H on metal", "neighbours": "O at 1.90, 1.97 and 2.01 Å; H at 1.65 Å; nearest metal Ga at 2.89 Å", "from_the_defect_Å": 1.65, "in_the_perfect_film": "O at 1.90, 1.97, 1.99 and 2.39 Å; nearest metal Zn at 2.94 Å", "moved_from_there_Å": 0.15, "in_the_perfect_film_in_r²SCAN": {"C_Q_MHz": 33.0, "η": 0.84}, "C_Q_MHz": {"r²SCAN": -18.2, "LAK": -18.2, "HSE06": -18.8}, "η": {"r²SCAN": 0.69, "LAK": 0.74, "HSE06": 0.72}}], "other_atoms_within_4_Å": {"columns": "the atom (and its neighbours), its distance from the defect in Å, C_Q in MHz in the perfect film in r²SCAN, the same here in r²SCAN, LAK and HSE06, and η here in r²SCAN", "rows": ["Ga 57 (4 O and 1 H, was 4 O) 1.74 -12.9 -7.1 -7.2 -7.6 0.92", "Zn 61 (4 O) 2.34 24.7 20.5 21.0 21.0 0.43", "O 80 (InGaZn) 2.40 4.61 4.39 4.08 4.59 0.40", "O 148 (GaZn3) 2.57 -1.36 -1.55 -1.50 -1.66 0.62", "O 91 (InZn3) 2.60 1.89 2.15 2.02 2.25 0.59", "O 152 (In2Ga2, was InGa2Zn) 2.62 -3.74 3.04 2.87 3.15 0.85", "Zn 69 (4 O) 2.70 -15.7 -15.7 -16.0 -16.3 0.96", "O 125 (In2Zn2) 2.83 -1.54 -2.02 -1.90 -2.10 0.61", "O 126 (InGaZn2) 2.88 3.65 3.33 3.10 3.50 0.82", "O 79 (InGaZn) 3.00 4.01 4.87 4.64 4.98 0.63", "Ga 59 (4 O) 3.09 12.9 14.2 14.3 14.8 0.46", "In 28 (5 O) 3.34 -143 -211 -209 -221 0.61", "O 162 (Ga2Zn) 3.63 5.47 5.58 5.12 5.81 0.37", "Ga 52 (4 O) 3.66 -27.2 -24.8 -25.0 -25.7 0.33", "O 136 (In3Ga, was In2Ga) 3.67 4.92 -3.09 -2.92 -3.26 0.98", "O 111 (In3) 3.76 4.47 4.07 3.78 4.31 0.76", "Ga 48 (4 O) 3.78 20.1 19.0 18.9 19.8 0.80", "In 24 (5 O) 3.88 113 48 48 52 0.91", "Zn 70 (5 O) 3.89 -20.3 -21.7 -22.1 -22.7 0.22"]}, "run_times": ["r²SCAN ground state, with core levels and field gradients, in VASP, 2 runs (174 to 175 atoms): 475 to 788 s each on 16 vCPUs (AMD EPYC, Intel Xeon).", "LAK ground state, with core levels and field gradients, in VASP (175 atoms): 751 s on 16 vCPUs (Intel Xeon).", "HSE06 ground state, with core levels and field gradients, in VASP (175 atoms): 3,314 s on 16 vCPUs (AMD EPYC)."]}